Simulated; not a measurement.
{"formula": "K2NaOI", "space_group": "P4/mmm", "property": "relaxed structure and formation energy", "method": {"name": "r²SCAN+rVV10", "program": "dft"}, "notes": ["A learned potential took the relaxation's first steps, and DFT finished it. No distortion of lower symmetry was looked for, except any that an order of spins or orbitals brings, so the crystal may be unstable against one.", "The values with spin–orbit coupling rest on a further run, with no atom moved. All the others leave it out.", "The hull is built from a list of measured and predicted phases of these elements, in the same method. Most of those were relaxed by a learned potential and then loosely by DFT, which in a few left the potential's cell as it was.", "The formation energy is relative to bcc K, bcc Na, O₂ molecules and solid I₂.", "Our list of phases has no other structure of this formula, so none was compared.", "The gap in r²SCAN+rVV10 is typically 20 to 30% too narrow, by our tests."], "values": {"formation_energy_eV_per_atom": -1.434, "energy_above_hull_meV_per_atom": 49, "cohesive_energy_eV_per_atom": 2.89, "band_gap_eV": 1.74, "gap_is_direct": true, "least_direct_gap_eV": 1.74, "density_g_per_cm3": 3.08, "volume_Å3_per_atom": 26.28, "magnetic_order": "none", "formation_energy_with_spin_orbit_eV_per_atom": -1.428, "band_gap_with_spin_orbit_eV": 1.72, "least_direct_gap_with_spin_orbit_eV": 1.72, "dimensions_of_bonding": 3, "is_polar": false, "nearest_neighbours_Å": {"Na–O": 2.28, "K–O": 2.68, "K–I": 3.52}, "neighbours": {"K": "2 O at 2.68 Å (180° apart), 4 Na at 3.52 Å and 4 I at 3.52 Å [KO₂I₄ octahedron, angles 81 to 99°]", "Na": "2 O at 2.28 Å (180° apart), 8 K at 3.52 Å and 4 I at 3.80 Å [NaO₂I₄ octahedron, uneven bonds]", "O": "2 Na at 2.28 Å (180° apart) and 4 K at 2.68 Å", "I": "8 K at 3.52 Å and 4 Na at 3.80 Å"}, "shortest_distances_of_other_pairs_Å": {"K–K": 3.8}, "lowest_mixture_of_other_formulas": [{"formula": "K4OI2", "space_group": "I4/mmm", "share_of_atoms": 0.7, "formation_energy_eV_per_atom": -1.526, "structure_is_from": "the Materials Project"}, {"formula": "Na2O", "space_group": "Fm-3m", "share_of_atoms": 0.3, "formation_energy_eV_per_atom": -1.383, "structure_is_from": "the Materials Project"}], "energy_above_that_mixture_meV_per_atom": 49}, "structure": {"cell": {"a": 5.367, "c": 4.562}, "sites": [["K", "2e", 0, 0.5, 0.5], ["Na", "1a", 0, 0, 0], ["O", "1b", 0, 0, 0.5], ["I", "1c", 0.5, 0.5, 0]], "relaxed_in": "r²SCAN+rVV10", "before_relaxation": {"source": "a calculated one from the Alexandria database", "space_group": "P4/mmm", "cell": {"a": 5.506, "c": 4.629}, "sites": [["K", "2e", 0, 0.5, 0.5], ["Na", "1a", 0, 0, 0], ["O", "1b", 0, 0, 0.5], ["I", "1c", 0.5, 0.5, 0]]}}, "notes_on_the_results": {"notes": ["Through its 2 O and 4 I, Na shares edges with 4 Na, and corners with 6 Na (Na–O/I–Na 180°). That count leaves out K.", "No moments survive from a start with parallel spins.", "The band gap is direct, at Γ."], "on_the_method": {"known_error": "On compounds with a large volume per atom in our tests, it missed measured formation enthalpies by 0.06 eV per atom and volumes by 1.7% on average. Its competing phases and elements may have used any of our builds. Put on one zero, their energies agreed within 0.13 meV per atom in nine of ten, but about one magnetic run in fifty ended in another state."}}, "run_times": {"relaxation_and_ground_state": ["The learned potential PET-MAD, first guess at the structure, which DFT may not use (5 atoms): 9 s on 4 vCPUs (AMD EPYC).", "r²SCAN+rVV10 single point, 3 runs (5 atoms): from 5 s (48 k-points) to 11 s (288 k-points) on 4 vCPUs (Intel Xeon), summing to 26 s.", "r²SCAN+rVV10 relaxation (5 atoms, 72 k-points, 5 steps): 12 s on 4 vCPUs (Intel Xeon).", "r²SCAN+rVV10 single point with band energies, 2 runs (5 atoms, 72 k-points): 9 s (bands at 54 k-points) and 10 s (bands at 4 k-points) on 4 vCPUs (Intel Xeon).", "r²SCAN+rVV10+SOC single point with band energies (5 atoms, 48 k-points, bands at 10 k-points): 15 s on 4 vCPUs (Intel Xeon).", "Together these used 5.4 vCPU-minutes."]}}